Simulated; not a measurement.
{"formula": "(NH4)2SnF6", "space_group": "P-3m1", "property": "spin–orbit splittings at the band edges", "method": {"name": "r²SCAN with spin–orbit coupling", "program": "dft", "known_error": "In our tests on 11 semiconductors with no atom heavier than tellurium, r²SCAN's split-off energies were typically 5% under the measured ones (in Carrier and Wei, arXiv:cond-mat/0403409), while its gaps are usually too narrow, and its spin splittings have had only one test against measurement (Sakano et al., arXiv:1205.3005)."}, "notes": ["The bands, and so the gap, were made self-consistent with spin–orbit coupling, with no atom moved.", "The crystal has an inversion, which with time reversal keeps every level twofold, so no band's spins are split.", "The remaining notes are on the crystal's structure and ground state.", "In a crystal of molecules, the gap in r²SCAN+rVV10 was typically 35 to 45% narrower than by G₀W₀ in our tests."], "values": {"r²SCAN_gap_without_the_coupling_eV": 6.37, "r²SCAN_gap_with_the_coupling_eV": 6.37, "valence_top_at": "Γ", "conduction_bottom_at": "Γ", "valence_spin_splitting_meV": 0, "valence_spin_splitting_coefficient_α_eV_Å": 0, "conduction_spin_splitting_meV": 0, "conduction_spin_splitting_coefficient_α_eV_Å": 0}, "structure": {"cell": {"a": 5.974, "c": 4.67}, "sites": [["N", "2d", "1/3", "2/3", 0.3037], ["H", "2d", "1/3", "2/3", 0.0847], ["H", "6i", 0.2409, 0.7591, 0.3816], ["Sn", "1a", 0, 0, 0], ["F", "6i", 0.1579, 0.8421, 0.7634]], "relaxed_in": "r²SCAN+rVV10", "starting_structure": "a calculated one from the Materials Project"}, "ground_state": {"method": "r²SCAN+rVV10", "program": "dft", "energy_above_hull_meV_per_atom": 0, "magnetic_order": "none"}, "notes_on_the_results": {"notes": ["Without the coupling, neither edge is a threefold level that lies clear of the other bands, so no split-off energy is given."]}, "run_times": {"this_property": ["r²SCAN single point, 2 runs (17 atoms): 5 s (80 k-points) and 9 s (384 k-points) on 4 vCPUs (AMD EPYC).", "r²SCAN single point with band energies, 2 runs (17 atoms, 80 k-points): 5 s (bands at 3 k-points) and 9 s (bands at 68 k-points) on 4 vCPUs (AMD EPYC).", "r²SCAN+SOC single point with band energies (17 atoms, 80 k-points, with a search for the band edges over many further k-points): 5 s on 16 vCPUs (AMD EPYC).", "Together these used 3.2 vCPU-minutes."]}}